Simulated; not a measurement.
{"formula": "Li6FeV(CO3)2(PO4)2", "space_group": "Pm", "property": "magnetic ground state among collinear orders", "method": {"name": "r²SCAN+U (U = 2.5 eV on Fe and 1 eV on V)", "program": "dft", "known_error": "On oxides and halides with a U in our tests, it told rightly whether a magnet has a net moment or is an antiferromagnet in 158 of 184, missed measured ordered moments by 0.3 μB on average, and gave an order to 10 of 11 that really have none. Its competing phases and elements may have used any of our builds. Put on one zero, their energies agreed within 0.13 meV per atom in nine of ten, but about one magnetic run in fifty ended in another state."}, "notes": ["The moments are spins alone, and a site's is that within a sphere whose radius is about 0.4 of its atom's shortest bond.", "In our tests on oxides, the gap in r²SCAN with a U missed measured ones by 0.5 eV on average, and was about as often too wide as too narrow."], "caution": "Some of these results are doubtful; see the notes after them.", "values": {"magnetic_order": "antiferromagnetic", "kind_of_order_is_decided_in_this_method": true, "net_moment_μB_per_formula_unit": 0.0, "site_moments_μB": {"Fe": [3.44, -3.44], "V": [2.2, -2.2]}, "list_of_orders": [{"order": "the ground state's order (spins opposed in all of the Fe–Fe pairs at 4.93 Å, half of the Fe–V pairs at 4.95 Å and half at 6.54 Å)", "energy_meV_per_magnetic_atom": -3.3}, {"order": "spins opposed in none of the Fe–Fe pairs at 4.93 Å, half of the Fe–V pairs at 4.95 Å and half at 6.54 Å", "energy_meV_per_magnetic_atom": -2.0}, {"order": "spins opposed in all of the Fe–Fe pairs at 4.93 Å, none of the Fe–V pairs at 4.95 Å and none at 6.54 Å", "energy_meV_per_magnetic_atom": -1.8}, {"order": "Fe opposed to V (spins opposed in none of the Fe–Fe pairs at 4.93 Å, all of the Fe–V pairs at 4.95 Å and all at 6.54 Å)", "energy_meV_per_magnetic_atom": -0.6}, {"order": "parallel spins", "energy_meV_per_magnetic_atom": 0}]}, "structure": {"cell": {"a": 4.928, "b": 6.436, "c": 8.454, "beta": 96.68}, "sites": [["Li", "1a", 0, 0, 0], ["Li", "1b", 0.3952, 0.5, 0.2078], ["Li", "2c", 0.4658, 0.2274, 0.8298], ["Li", "2c", 0.9272, 0.264, 0.3795], ["Fe", "1a", 0.4088, 0, 0.4354], ["V", "1b", 0.9876, 0.5, 0.7791], ["C", "1a", 0.5318, 0, 0.1421], ["C", "1b", 0.8626, 0.5, 0.0669], ["P", "1a", 0.9292, 0, 0.6969], ["P", "1b", 0.4654, 0.5, 0.5141], ["O", "1a", 0.0279, 0, 0.5326], ["O", "1a", 0.2813, 0, 0.1682], ["O", "1a", 0.6013, 0, 1.0004], ["O", "1a", 0.6122, 0, 0.676], ["O", "1a", 0.7162, 0, 0.2648], ["O", "1b", 0.1129, 0.5, 0.0381], ["O", "1b", 0.3618, 0.5, 0.6768], ["O", "1b", 0.6785, 0.5, 0.9443], ["O", "1b", 0.7813, 0.5, 0.536], ["O", "1b", 0.7963, 0.5, 0.209], ["O", "2c", 0.0392, 0.1844, 0.8018], ["O", "2c", 0.358, 0.3129, 0.4092]], "relaxed_in": "r²SCAN+U (U = 2.5 eV on Fe and 1 eV on V)", "starting_structure": "a calculated one from the Materials Project"}, "ground_state": {"method": "r²SCAN+U", "program": "dft", "energy_above_hull_meV_per_atom": 71}, "notes_on_the_results": {"notes": ["By their coarse meshes of k-points, the list's energies can be several meV off.", "Spins are opposed in all of the Fe–Fe pairs at 4.93 Å and in all of the V–V pairs at 4.93 Å. The spins form alternating (110) layers, 3.9 Å apart.", "This is the lowest state found from 11 collinear starts. The list's distances and energies, per Fe or V atom, are from rougher runs with fewer k-points, on the structure relaxed from parallel spins. With the full k-points, and relaxed only where that promised a gain, this state lies 3.3 meV per Fe or V atom below parallel spins. Relaxing this order promised next to no gain, so its structure is the one to which the parallel start relaxed. The list leaves out further states, from −1.8 up.", "The electrons with a U may settle in several states, and this is the lowest that a search found in this cell."]}}